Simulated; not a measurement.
{"formula": "Zn3MoN4", "space_group": "Pmn2_1", "property": "relaxed structure and formation energy", "method": {"name": "r²SCAN", "program": "dft", "known_error": "On compounds other than oxides and halides in our tests, it missed measured formation enthalpies by 0.06 eV per atom and volumes by 1.6% on average. Its competing phases and elements may have used one too. Put on one zero, their energies agreed within 0.13 meV per atom in nine of ten, but about one magnetic run in fifty ended in another state."}, "notes": ["A learned potential took the relaxation's first steps, and DFT finished it. No distortion of lower symmetry was looked for, except any that an order of spins or orbitals brings, so the crystal may be unstable against one.", "The hull is built from a list of measured and predicted phases of these elements, in the same method. Most of those were relaxed by a learned potential and then loosely by DFT, which in a few left the potential's cell as it was.", "In our tests the cohesive energies of 22 transition metals missed by 0.4 eV per atom on average, and a compound carries its elements' errors in proportion.", "A label such as Zn1 counts that element's sites, in the structure's order.", "The formation energy is relative to hcp Zn, bcc Mo and N₂ molecules.", "Our list of phases has no other structure of this formula, so none was compared.", "The gap in r²SCAN is typically 20 to 30% too narrow, by our tests."], "structure": {"cell": {"a": 6.499, "b": 5.622, "c": 5.297}, "sites": [["Zn", "2a", 0, 0.1669, 0], ["Zn", "4b", 0.2486, 0.3323, 0.4989], ["Mo", "2a", 0, 0.8299, 0.5001], ["N", "2a", 0, 0.1429, 0.6163], ["N", "2a", 0, 0.8289, 0.1505], ["N", "4b", 0.2368, 0.6735, 0.6158]], "relaxed_in": "r²SCAN", "before_relaxation": {"source": "a calculated one from the Materials Project", "space_group": "Pmn2_1", "cell": {"a": 6.501, "b": 5.625, "c": 5.305}, "sites": [["Zn", "2a", 0, 0.1662, 0], ["Zn", "4b", 0.2485, 0.3323, 0.4987], ["Mo", "2a", 0, 0.8298, 0.5006], ["N", "2a", 0, 0.1425, 0.6168], ["N", "2a", 0, 0.8287, 0.1517], ["N", "4b", 0.2367, 0.6736, 0.6163]]}}, "values": {"formation_energy_eV_per_atom": -0.358, "energy_above_hull_meV_per_atom": 0, "cohesive_energy_eV_per_atom": 4.01, "band_gap_eV": 2.46, "gap_is_direct": false, "least_direct_gap_eV": 2.72, "density_g_per_cm3": 5.97, "volume_Å3_per_atom": 12.1, "magnetic_order": "none", "dimensions_of_bonding": 3, "is_polar": true, "nearest_neighbours_Å": {"Mo–N": 1.85, "Zn–N": 2.02}, "neighbours": {"Zn1": "4 N (2 at 2.03, 1 at 2.04 and 1 at 2.06 Å) [ZnN₄ tetrahedron, angles 107 to 115°]", "Zn2": "4 N (1 at 2.02 and 3 at 2.03 Å) [ZnN₄ tetrahedron]", "Mo": "4 N (1 at 1.85, 1 at 1.86 and 2 at 1.88 Å) [MoN₄ tetrahedron]", "N1": "1 Mo at 1.86 Å and 3 Zn (2 at 2.03 and 1 at 2.04 Å)", "N2": "1 Mo at 1.85 Å and 3 Zn (2 at 2.03 and 1 at 2.06 Å)", "N3": "1 Mo at 1.88 Å and 3 Zn (1 at 2.02 and 2 at 2.03 Å)"}, "shortest_distances_of_other_pairs_Å": {"Zn–Mo": 3.23, "Zn–Zn": 3.23}, "lowest_mixture_of_other_formulas": [{"formula": "Zn2MoN3", "space_group": "Cm", "share_of_atoms": 0.75, "formation_energy_eV_per_atom": -0.298, "structure_is_from": "the Materials Project"}, {"formula": "Zn3N2", "space_group": "Ia-3", "share_of_atoms": 0.208, "formation_energy_eV_per_atom": -0.029, "structure_is_from": "the Materials Project"}, {"formula": "N2", "space_group": "Pa-3", "share_of_atoms": 0.042, "formation_energy_eV_per_atom": -0.016, "structure_is_from": "the Materials Project"}], "energy_above_that_mixture_meV_per_atom": -128}, "measured": ["Measured: volume 12.33 Å³/atom (295 K, diffraction)."], "notes_on_the_results": {"notes": ["Through its 4 N, each Zn shares corners with 8 Zn (Zn–N–Zn 105 to 107°) and 4 Mo. Through its 4 N, Mo shares corners with 12 Zn.", "The relaxed crystal is itself among the listed phases, one from the Materials Project, and the Materials Project or the COD lists a sample in its space group.", "No moments survive from a start with parallel spins.", "The band gap is indirect, from the zone-boundary point k = (0, 0.5, 0) to the zone-boundary point k = (0.5, 0.5, 0.5). The least direct gap lies at the zone-boundary point k = (0, 0.5, 0). Here k is in the reciprocal axes of the conventional cell."]}, "run_times": {"relaxation_and_ground_state": ["r²SCAN single point, 2 runs (16 atoms): 17 s (48 k-points, spin-polarised) and 23 s (200 k-points) on 4 vCPUs (Intel Xeon).", "r²SCAN relaxation (16 atoms, 48 k-points, 5 steps): 11 s on 4 vCPUs (Intel Xeon 6975P-C).", "r²SCAN single point with band energies, 2 runs (16 atoms, 48 k-points): 15 s (bands at 8 k-points) and 21 s (bands at 65 k-points) on 4 vCPUs (Intel Xeon).", "Together these used 5.8 vCPU-minutes."]}}